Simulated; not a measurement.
{"formula": "Sr4Rh2TiO9", "space_group": "P321", "property": "relaxed structure and formation energy", "method": {"name": "r²SCAN", "program": "dft", "known_error": "On oxides and halides in our tests, it missed measured formation enthalpies by 0.07 eV per atom and volumes by 1% on average. Its competing phases and elements may have used any of our builds. Put on one zero, their energies agreed within 0.13 meV per atom in nine of ten, but about one magnetic run in fifty ended in another state."}, "notes": ["A learned potential took the relaxation's first steps, and DFT finished it. No distortion of lower symmetry was looked for, except any that an order of spins or orbitals brings, so the crystal may be unstable against one.", "The hull is built from a list of measured and predicted phases of these elements, in the same method. Most of those were relaxed by a learned potential and then loosely by DFT, which in a few left the potential's cell as it was.", "In our tests the cohesive energies of 22 transition metals missed by 0.4 eV per atom on average, and a compound carries its elements' errors in proportion.", "A label such as Sr1 counts that element's sites, in the structure's order.", "The formation energy is relative to fcc Sr (ferromagnetic in r²SCAN, unlike the real metal; the moments lower that metal by about 8 meV per Sr atom), fcc Rh, ω-Ti (lower in r²SCAN than its usual form) and O₂ molecules.", "Our list of phases has no other structure of this formula, so none was compared.", "In our tests on compounds of Rh, Ir, Pd, Pt or Au with oxygen or a halogen, the gap in r²SCAN was typically 30 to 50% narrower than HSE06's, which may itself be too wide."], "structure": {"cell": {"a": 9.613, "c": 8.057}, "sites": [["Sr", "3e", 0.3699, 0, 0], ["Sr", "3f", 0.323, 0, 0.5], ["Sr", "6g", 0.0337, 0.7011, 0.7548], ["Rh", "2c", 0, 0, 0.33], ["Rh", "2d", "1/3", "2/3", 0.5603], ["Rh", "2d", "1/3", "2/3", 0.9007], ["Ti", "1a", 0, 0, 0], ["Ti", "2d", "1/3", "2/3", 0.2351], ["O", "3f", 0.8406, 0, 0.5], ["O", "6g", 0.0054, 0.1601, 0.1631], ["O", "6g", 0.1595, 0.5145, 0.7318], ["O", "6g", 0.1829, 0.6831, 0.0654], ["O", "6g", 0.1959, 0.6975, 0.3931]], "relaxed_in": "r²SCAN", "before_relaxation": {"source": "a guess, made by putting other elements into another crystal's structure, and relaxing or resizing it with learned potentials", "space_group": "P321", "cell": {"a": 9.64, "c": 8.015}, "sites": [["Sr", "3e", 0.3697, 0, 0], ["Sr", "3f", 0.3235, 0, 0.5], ["Sr", "6g", 0.0332, 0.7007, 0.7532], ["Rh", "2c", 0, 0, 0.3308], ["Rh", "2d", "1/3", "2/3", 0.5634], ["Rh", "2d", "1/3", "2/3", 0.9021], ["Ti", "1a", 0, 0, 0], ["Ti", "2d", "1/3", "2/3", 0.237], ["O", "3f", 0.8414, 0, 0.5], ["O", "6g", 0.0046, 0.1594, 0.1636], ["O", "6g", 0.1585, 0.5146, 0.7337], ["O", "6g", 0.1838, 0.6835, 0.0674], ["O", "6g", 0.1962, 0.6981, 0.3968]]}}, "values": {"formation_energy_eV_per_atom": -2.564, "energy_above_hull_meV_per_atom": 0, "cohesive_energy_eV_per_atom": 5.58, "band_gap_eV": 2.35, "gap_is_direct": false, "least_direct_gap_eV": 2.46, "density_g_per_cm3": 5.78, "volume_Å3_per_atom": 13.43, "magnetic_order": "none", "dimensions_of_bonding": 3, "is_polar": false, "nearest_neighbours_Å": {"Ti–O": 1.96, "Rh–O": 2.01, "Sr–O": 2.39}, "neighbours": {"Sr1": "8 O at 2.43 to 2.70 Å", "Sr2": "10 O (6 at 2.53 to 2.69 and 4 at 3.15 to 3.24 Å)", "Sr3": "8 O at 2.39 to 2.93 Å [1 more O at 3.31 Å]", "Rh1, Rh2 and Rh3": "6 O at 2.01 to 2.10 Å [RhO₆ octahedron, angles 80 to 101°]", "Ti1 and Ti2": "6 O at 1.96 to 2.05 Å [TiO₆ trigonal prism]", "O1 and O3": "2 Rh at 2.06 to 2.10 Å (82 to 84° apart) and 4 Sr at 2.53 to 2.69 Å", "O2 and O4": "1 Ti at 2.00 to 2.05 Å, 1 Rh at 2.02 to 2.03 Å (Ti–O–Rh 83°) and 4 Sr at 2.43 to 3.15 Å", "O5": "1 Ti at 1.96 Å, 1 Rh at 2.01 Å (Ti–O–Rh 83°) and 4 Sr (2 at 2.39 to 2.67 and 2 at 3.24 to 3.31 Å)"}, "shortest_distances_of_other_pairs_Å": {"Rh–Ti": 2.62, "Rh–Rh": 2.74, "Sr–Rh": 3.12, "Sr–Sr": 3.49, "Sr–Ti": 3.53}, "lowest_mixture_of_other_formulas": [{"formula": "Sr6Rh5O15", "space_group": "R32", "share_of_atoms": 0.542, "formation_energy_eV_per_atom": -1.992, "structure_is_from": "the Materials Project"}, {"formula": "Sr2TiO4", "space_group": "I4/mmm", "share_of_atoms": 0.438, "formation_energy_eV_per_atom": -3.346, "structure_is_from": "the Materials Project"}, {"formula": "Rh", "share_of_atoms": 0.021}], "energy_above_that_mixture_meV_per_atom": -21}, "notes_on_the_results": {"notes": ["Through its 8 O, Sr1 shares faces with 4 Sr and 2 Rh, edges with 4 Sr and 3 Ti, and corners with 4 Sr and 4 Rh. Through its 10 O, Sr2 shares faces with 4 Sr and 4 Rh, edges with 4 Sr and 2 Ti, and corners with 6 Sr, 2 Rh and 2 Ti. Through its 8 O, Sr3 shares faces with 4 Sr and 2 Rh, edges with 3 Sr, 1 Rh and 2 Ti, and corners with 5 Sr, 3 Rh and 1 Ti. Through their 6 O, Rh1 and Rh3 each share faces with 6 Sr, 1 Rh and 1 Ti, and corners with 6 Sr. Through its 6 O, Rh2 shares faces with 3 Sr, 1 Rh and 1 Ti, edges with 3 Sr, and corners with 6 Sr. Through its 6 O, Ti1 shares faces with 2 Rh, edges with 9 Sr, and corners with 6 Sr. Through its 6 O, Ti2 shares faces with 2 Rh, edges with 9 Sr, and corners with 3 Sr.", "The relaxed crystal is itself among the listed phases, one built by analogy with a form of Sr₄FeRh₂O₉.", "No moments survive from a start with parallel spins.", "The band gap is indirect, from Γ to L. The least direct gap lies at a point near k = (0.13, 0.07, 0). Here k is in the reciprocal axes of the conventional cell."]}, "run_times": {"relaxation_and_ground_state": ["The learned potential PET-MAD, first guess at the structure, which DFT may not use (48 atoms): 11 s on 4 vCPUs (Intel Xeon).", "r²SCAN single point, 2 runs (48 atoms): 25 s (18 k-points, spin-polarised) and 36 s (80 k-points) on 16 vCPUs (AMD EPYC).", "r²SCAN relaxation (48 atoms, 18 k-points, 5 steps): 22 s on 16 vCPUs (AMD EPYC).", "r²SCAN single point with band energies, 2 runs (48 atoms, 18 k-points): 42 s (bands at 41 k-points) and 53 s (bands at 51 k-points) on 16 vCPUs (AMD EPYC).", "Together these used 48 vCPU-minutes."]}}